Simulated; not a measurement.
{"formula": "C12H10Cl2HgN4", "space_group": "P-1", "property": "relaxed structure and formation energy", "method": {"name": "r²SCAN+rVV10", "program": "dft", "known_error": "On molecular and organic crystals with hydrogen in our tests, none with a Hubbard U, it put 14 formation energies 0.1 eV per atom below their measured enthalpies, and made volumes 5% too small, on average. Its competing phases and elements may have used one too. Put on one zero, their energies agreed within 0.13 meV per atom in nine of ten, but about one magnetic run in fifty ended in another state."}, "notes": ["The values with spin–orbit coupling rest on a further run, with no atom moved. All the others leave it out.", "The hull is built from a list of measured and predicted phases of these elements, in the same method. Most of those were relaxed by a learned potential and then loosely by DFT, which in a few left the potential's cell as it was.", "The formation energy leaves out zero-point energy, which matters with so much hydrogen.", "An organic compound can lie far above the hull and still keep, since its bonds change only over high barriers.", "The groups are judged by their atoms' distances, and leave out bonds to metals.", "A label such as C1 counts that element's sites, in the structure's order.", "Our list of phases has no other structure of this formula, so none was compared.", "The gap in r²SCAN+rVV10 is typically 20 to 30% too narrow, by our tests."], "values": {"formation_energy_eV_per_atom": -0.047, "energy_above_hull_meV_per_atom": 284, "cohesive_energy_eV_per_atom": 4.82, "band_gap_eV": 3.38, "gap_is_direct": false, "least_direct_gap_eV": 3.44, "density_g_per_cm3": 2.43, "volume_Å3_per_atom": 11.35, "magnetic_order": "none", "formation_energy_with_spin_orbit_eV_per_atom": -0.047, "band_gap_with_spin_orbit_eV": 3.36, "least_direct_gap_with_spin_orbit_eV": 3.42, "covalent_groups_of_non_metals_per_formula_unit": {"C12H10N4": 1}, "dimensions_of_bonding": 1, "is_polar": false, "nearest_neighbours_Å": {"C–H": 1.08, "N–N": 1.3, "C–N": 1.34, "Hg–Cl": 2.36}, "neighbours": {"Hg": "2 Cl at 2.36 and 2.39 Å and 2 N at 2.47 and 2.53 Å [HgCl₂N₂, with angles of 90 to 159°]", "C1": "2 H at 1.09 Å (108° apart), 1 N at 1.44 Å and 1 C at 1.51 Å (N–C–C 114°)", "C2, C10 and C11": "1 N at 1.34 to 1.37 Å and 2 C at 1.39 to 1.51 Å", "C3": "1 H at 1.09 Å, 1 N at 1.34 Å and 1 C at 1.39 Å (N–C–C 123°)", "C4, C5, C6, C7, C8, C9 and C12": "1 H at 1.08 to 1.09 Å and 2 C at 1.38 to 1.41 Å (C–C–C 116 to 122°)", "N1": "2 N at 1.30 and 1.34 Å (109° apart)", "N2": "2 C at 1.34 Å (119° apart) and 1 Hg at 2.53 Å", "N3": "1 N at 1.30 Å, 1 C at 1.37 Å (N–N–C 109°) and 1 Hg at 2.47 Å", "N4": "1 N at 1.34 Å and 2 C at 1.36 and 1.44 Å", "H1, H2, H3, H4, H5, H6, H7, H8, H9 and H10": "1 C at 1.08 to 1.09 Å", "Cl1 and Cl2": "1 Hg at 2.36 to 2.39 Å"}, "lowest_mixture_of_other_formulas": [{"formula": "NH4Cl", "space_group": "P-43m", "share_of_atoms": 0.414, "formation_energy_eV_per_atom": -0.706, "structure_is_from": "the Materials Project"}, {"formula": "C", "share_of_atoms": 0.379}, {"formula": "C3H6N6", "space_group": "P2_1/c", "share_of_atoms": 0.172, "formation_energy_eV_per_atom": -0.23}, {"formula": "Hg", "share_of_atoms": 0.035}], "energy_above_that_mixture_meV_per_atom": 284}, "structure": {"cell": {"a": 7.66, "b": 8.823, "c": 10.919, "alpha": 102.89, "beta": 96.69, "gamma": 110.5}, "sites": [["Hg", "2i", 0.0177, 0.4189, 0.2972], ["C", "2i", 0.1779, 0.0816, 0.27], ["C", "2i", 0.2116, 0.1379, 0.151], ["C", "2i", 0.2117, 0.3396, 0.0485], ["C", "2i", 0.2491, 0.9434, 0.5932], ["C", "2i", 0.265, 0.0504, 0.0502], ["C", "2i", 0.2705, 0.2628, 0.9453], ["C", "2i", 0.2686, 0.1116, 0.6048], ["C", "2i", 0.2957, 0.1148, 0.946], ["C", "2i", 0.4022, 0.9031, 0.6304], ["C", "2i", 0.4009, 0.7936, 0.3124], ["C", "2i", 0.4227, 0.9609, 0.3219], ["C", "2i", 0.4429, 0.2458, 0.6516], ["N", "2i", 0.1173, 0.7885, 0.2511], ["N", "2i", 0.1836, 0.2791, 0.1495], ["N", "2i", 0.2105, 0.6945, 0.2686], ["N", "2i", 0.242, 0.949, 0.2816], ["H", "2i", 0.0255, 0.0334, 0.2696], ["H", "2i", 0.11, 0.8417, 0.5527], ["H", "2i", 0.1437, 0.1371, 0.5761], ["H", "2i", 0.1854, 0.4531, 0.0502], ["H", "2i", 0.25, 0.1893, 0.3554], ["H", "2i", 0.2916, 0.318, 0.8665], ["H", "2i", 0.2826, 0.9342, 0.0517], ["H", "2i", 0.3387, 0.0485, 0.8666], ["H", "2i", 0.3863, 0.774, 0.6211], ["H", "2i", 0.4583, 0.3744, 0.6585], ["Cl", "2i", 0.2138, 0.4522, 0.4965], ["Cl", "2i", 0.2612, 0.6507, 0.8575]], "relaxed_in": "r²SCAN+rVV10", "before_relaxation": {"source": "a measured one from the Crystallography Open Database", "space_group": "P-1", "cell": {"a": 7.877, "b": 8.872, "c": 11.13, "alpha": 102.88, "beta": 98.22, "gamma": 109.7}, "sites": [["Hg", "2i", 0.0313, 0.4278, 0.2948], ["C", "2i", 0.187, 0.0873, 0.2679], ["C", "2i", 0.218, 0.1428, 0.1533], ["C", "2i", 0.218, 0.34, 0.0518], ["C", "2i", 0.2528, 0.9514, 0.6003], ["C", "2i", 0.2708, 0.0572, 0.055], ["C", "2i", 0.271, 0.2638, 0.9515], ["C", "2i", 0.273, 0.1176, 0.6071], ["C", "2i", 0.3018, 0.1208, 0.9534], ["C", "2i", 0.4004, 0.9069, 0.6356], ["C", "2i", 0.4041, 0.7975, 0.3151], ["C", "2i", 0.4273, 0.962, 0.3215], ["C", "2i", 0.4435, 0.2445, 0.6513], ["N", "2i", 0.1292, 0.7981, 0.2552], ["N", "2i", 0.1897, 0.284, 0.1506], ["N", "2i", 0.2158, 0.7018, 0.2734], ["N", "2i", 0.2492, 0.9543, 0.2813], ["H", "2i", 0.0549, 0.0495, 0.265], ["H", "2i", 0.1345, 0.8678, 0.5705], ["H", "2i", 0.1692, 0.1406, 0.5813], ["H", "2i", 0.2012, 0.4385, 0.0506], ["H", "2i", 0.2502, 0.1829, 0.3426], ["H", "2i", 0.2853, 0.3076, 0.8834], ["H", "2i", 0.2854, 0.958, 0.0571], ["H", "2i", 0.3425, 0.068, 0.8883], ["H", "2i", 0.3853, 0.797, 0.6309], ["H", "2i", 0.458, 0.3549, 0.6588], ["Cl", "2i", 0.2113, 0.4535, 0.4912], ["Cl", "2i", 0.2427, 0.6455, 0.8558]]}}, "measured": ["Measured at an unlisted temperature: a = 7.877 Å, b = 8.872 Å, c = 11.130 Å, α = 102.88°, β = 98.22° and γ = 109.70° (Liu et al., Acta Crystallographica C, 2008; COD 2016851). The relaxed volume is 5.1% smaller. In the measured cell, the relaxed fractional coordinates put every atom but H within 0.14 Å of its measured place, and every H within 0.27 Å. A measured place of H is often rough, above all where it was found with X-rays, which hardly see H and put it too near the atom that it is bonded to."], "notes_on_the_results": {"notes": ["DFT reaches this structure both by itself and after a learned potential has taken the relaxation's first steps. No distortion of lower symmetry was looked for, except any that an order of spins or orbitals brings, so the crystal may be unstable against one.", "Its volume ends 5% smaller than in the measured structure from which it began. The calculation leaves out thermal and zero-point expansion.", "The strongest bonds, judged by their lengths, form chains, and the shortest contact between those is H–H at 2.35 Å. Between atoms other than H it is Hg–Cl at 3.27 Å.", "The formation energy is relative to solid Hg, graphite, N₂ molecules, H₂ molecules and Cl₂ molecules.", "No moments survive from a start with parallel spins.", "The band gap is indirect, from a point near k = (−0.6, 0.25, 0.08) to Γ. The least direct gap lies at Γ. Here k is in the reciprocal axes of the conventional cell."]}, "run_times": {"relaxation_and_ground_state": ["The learned potential PET-MAD, first guess at the structure, which DFT may not use (58 atoms): 54 s on 4 vCPUs (Intel Xeon).", "r²SCAN+rVV10 single point, 3 runs (58 atoms): from 9 s (12 k-points) to 19 s (18 k-points, spin-polarised) on 16 vCPUs (AMD EPYC), summing to 47 s.", "r²SCAN+rVV10 relaxation, 3 runs (58 atoms): from 30 s (60 k-points, 2 steps) to 65 s (18 k-points, 15 steps) on 16 vCPUs (AMD EPYC), summing to 2.1 min.", "r²SCAN+rVV10 single point with band energies, 3 runs (58 atoms, 18 k-points): from 15 s (bands at 15 k-points) to 28 s (bands at 77 k-points) on 16 vCPUs (AMD EPYC), summing to 65 s.", "r²SCAN+rVV10+SOC single point with band energies (58 atoms, 12 k-points, bands at 14 k-points): 45 s on 16 vCPUs (AMD EPYC).", "Together these used 79 vCPU-minutes."]}}